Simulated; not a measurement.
{"formula": "LiMn2P3O10", "space_group": "P2_1/m", "property": "refractive index and optical absorption", "method": {"name": "r²SCAN+U by independent particles, moved to HSE06's gap, without excitons, local fields, phonons or spin–orbit coupling", "program": "dft", "known_error": "We have no test on magnets, and in our tests on 54 other crystals with direct gaps over 1.2 eV, it missed the refractive index measured below the gap by 3% on average."}, "notes": ["In a magnet one shift for all transitions is crude, and those within an ion's own shell, which colour many such crystals, are missing.", "The onsets share the error of HSE06's gap. We have no test on such salts of divalent manganese, and in our tests on ten ionic halides without moments, to which it gave 4 to 6 eV, HSE06 was 1.1 to 2.6 eV narrower than the measured band gap.", "The remaining notes are on the crystal's structure and ground state.", "In our tests on oxides of divalent Mn or Ni, the gap in r²SCAN with a U was mostly too narrow, by up to 1.8 eV.", "r²SCAN+U can choose the wrong magnetic order, or give one to a crystal that really has none."], "structure": {"cell": {"a": 4.645, "b": 8.702, "c": 9.149, "beta": 97.39}, "sites": [["Li", "2a", 0, 0, 0], ["Mn", "4f", 0.0346, 0.0642, 0.3318], ["P", "2e", 0.3315, 0.25, 0.8247], ["P", "2e", 0.4579, 0.25, 0.1378], ["P", "2e", 0.598, 0.25, 0.5365], ["O", "2e", 0.3002, 0.25, 0.4466], ["O", "2e", 0.5562, 0.25, 0.9721], ["O", "2e", 0.554, 0.25, 0.709], ["O", "2e", 0.7493, 0.25, 0.2345], ["O", "4f", 0.1595, 0.1038, 0.8186], ["O", "4f", 0.231, 0.6039, 0.4829], ["O", "4f", 0.2825, 0.1044, 0.1495]], "relaxed_in": "r²SCAN+U (U = 1.7 eV on Mn)", "starting_structure": "a calculated one from the Materials Project"}, "values": {"refractive_index_at_long_wavelengths": 1.65, "electronic_permittivity": 2.72, "refractive_index_at_589_nm": 1.66, "refractive_index_at_589_nm_by_polarisation": {"at 17° from a": 1.65, "at 25° from c": 1.66, "along b": 1.67}, "birefringence_at_long_wavelengths": 0.02, "birefringence_at_589_nm": 0.021, "abbe_number": 71, "onset_of_direct_absorption_at_1_per_μm_eV": 6.39, "onset_above_band_gap_eV": 0.72, "onset_of_direct_absorption_at_10_per_μm_eV": 7.6, "direct_absorption_at_589_nm_per_μm": 0, "efficiency_of_an_ideal_solar_cell_0.5_μm_thick_by_direct_absorption_percent": 0.0}, "ground_state": {"method": "r²SCAN+U", "program": "dft", "energy_above_hull_meV_per_atom": 0, "magnetic_order": "antiferromagnetic"}, "notes_on_the_results": {"notes": ["Every transition is moved up by 1.07 eV, which makes the least direct gap 5.68 eV, as in HSE06. That is also its band gap, to within 0.02 eV.", "The transition across r²SCAN+U's least direct gap, at Γ, is forbidden or nearly so: its Kane energy 2|p|²/m is under 0.01 eV. The first transition at that point whose mean Kane energy is 1 eV or more lies 2.05 eV higher.", "Direct absorption that is under 1 per μm, but can still matter in a thick piece, begins at the least direct gap of 5.68 eV.", "The polarisations' onsets lie close together: their spread, from where one reaches 1 per μm to where all do, is 0.04 eV."]}, "run_times": {"this_property": ["HSE06 single point with band energies (32 atoms, 16 k-points, bands at 5 k-points, spin-polarised): 1.8 min on 16 vCPUs (Intel Xeon).", "r²SCAN+U single point with independent-particle optics (32 atoms, 108 k-points, 213 bands, k·p interpolation between the k-points, spin-polarised): 2.2 min on 16 vCPUs (Intel Xeon).", "r²SCAN+U single point with independent-particle optics (32 atoms, 108 k-points, 1 k-point for the optics, 76 empty bands, spin-polarised): 2.4 min on 16 vCPUs (Intel Xeon).", "Together these used 1.7 vCPU-hours."]}}